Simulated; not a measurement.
{"formula": "C18H20N2NiO4", "space_group": "P-1", "property": "refractive index and optical absorption", "method": {"name": "r²SCAN+rVV10 by independent particles, moved to HSE06's gap, without excitons, local fields, phonons or spin–orbit coupling", "program": "dft"}, "notes": ["The onsets rest on HSE06's gap, which is too narrow in such crystals, and leave out excitons, which lower a real edge and so take back much of that error, or reverse it. In our two tests, that gap lay 0.3 and 0.4 eV above the measured edge of absorption.", "Coordinates of k are in the reciprocal axes of the conventional cell."], "caution": "Some of these results are doubtful; see the notes after them.", "structure": {"cell": {"a": 6.387, "b": 7.599, "c": 8.478, "alpha": 97.71, "beta": 109.39, "gamma": 95.87}, "sites": [["N", "2i", 0.1147, 0.1035, 0.8513], ["H", "2i", 0.0333, 0.6714, 0.5155], ["H", "2i", 0.0987, 0.5997, 0.2524], ["H", "2i", 0.1442, 0.4117, 0.1273], ["H", "2i", 0.1668, 0.9908, 0.3049], ["H", "2i", 0.2331, 0.4309, 0.3503], ["H", "2i", 0.2441, 0.1693, 0.6074], ["H", "2i", 0.2666, 0.6455, 0.0432], ["H", "2i", 0.3815, 0.3825, 0.7332], ["H", "2i", 0.404, 0.8312, 0.5474], ["H", "2i", 0.4657, 0.7983, 0.2676], ["Ni", "1a", 0, 0, 0], ["C", "2i", 0.0999, 0.4544, 0.2388], ["C", "2i", 0.124, 0.6458, 0.7788], ["C", "2i", 0.1657, 0.6991, 0.6391], ["C", "2i", 0.2978, 0.6869, 0.9348], ["C", "2i", 0.3163, 0.1828, 0.8742], ["C", "2i", 0.3711, 0.2368, 0.727], ["C", "2i", 0.3731, 0.7893, 0.6562], ["C", "2i", 0.4519, 0.1672, 0.1856], ["C", "2i", 0.4886, 0.2209, 0.042], ["O", "2i", 0.0347, 0.9156, 0.3132], ["O", "2i", 0.2616, 0.075, 0.1785]], "relaxed_in": "r²SCAN+rVV10", "starting_structure": "a measured one from the Crystallography Open Database"}, "values": {"refractive_index_at_long_wavelengths": 1.86, "electronic_permittivity": 3.44, "refractive_index_at_589_nm": 1.92, "refractive_index_at_589_nm_by_polarisation": {"at 26° from b": 1.57, "at 14° from c": 1.94, "at 37° from a": 2.2}, "birefringence_at_long_wavelengths": 0.548, "birefringence_at_589_nm": 0.63, "abbe_number": 17, "onset_of_direct_absorption_at_1_per_μm_eV": 3.62, "onset_above_band_gap_eV": 0.37, "onset_of_direct_absorption_at_10_per_μm_eV": 3.73, "direct_absorption_at_589_nm_per_μm": 0, "efficiency_of_an_ideal_solar_cell_0.5_μm_thick_by_direct_absorption_percent": 0.9}, "ground_state": {"method": "r²SCAN+rVV10", "program": "dft", "energy_above_hull_meV_per_atom": 210, "magnetic_order": "none"}, "notes_on_the_results": {"notes": ["The shift to HSE06's gap, of 1.44 eV, is probably set by d or f levels. It would then be false for the other transitions, and this spectrum far from the real one.", "Every transition is moved up by 1.44 eV, which makes the least direct gap 3.28 eV, as in HSE06. The band gap in HSE06 is 3.25 eV, and without phonons nothing is absorbed between the two.", "The transition across r²SCAN+rVV10's least direct gap, at the zone-boundary point k = (0, 0.5, 0), is forbidden or nearly so: its Kane energy 2|p|²/m is under 0.01 eV. The first transition at that point whose mean Kane energy is 1 eV or more lies 2.44 eV higher.", "Direct absorption that is under 1 per μm, but can still matter in a thick piece, begins at the least direct gap of 3.28 eV.", "Some polarisation reaches 1 per μm at 3.60 eV, and at 3.76 eV all of them do, a spread of 0.16 eV. The first polarisation lies at 52° from a and the last at 31° from b, 84° apart.", "Up to 10 eV, the mean ε₂, smoothed by 0.1 eV, has 5 peaks, of which the lowest in energy and the most prominent are 1.2 at 3.8 eV, 3.6 at 4.7 eV, 4.3 at 5.7 eV and 3.7 at 6.9 eV.", "If this gap lies between the filled and the empty d levels of Ni, HSE06 may overstate it, since in pyrite it sets such levels over 1 eV farther apart than GW does (Zhang and Jiang, 2021, Front. Chem. 9, 747972). The onsets would then be too high, and the index too low.", "The remaining notes are on the crystal's structure and ground state.", "In our tests on crystals of molecules, so narrow a gap in r²SCAN+rVV10 was typically 40 to 50% narrower than HSE06's."], "on_the_method": {"known_error": "In our test on pyrite, in which so large a shift was set by d levels, this method put the edge of absorption over 1 eV too high."}}, "run_times": {"this_property": ["HSE06 single point with band energies (45 atoms, 36 k-points, bands at 7 k-points): 36 s on 32 vCPUs (Intel Xeon).", "r²SCAN+rVV10 single point with independent-particle optics (45 atoms, 48 k-points, 24-point k-mesh for the optics, 177 bands, k·p interpolation between the k-points): 87 s on 16 vCPUs (Intel Xeon).", "r²SCAN+rVV10 single point with independent-particle optics (45 atoms, 48 k-points, 1 k-point for the optics, 62 empty bands): 30 s on 16 vCPUs (Intel Xeon).", "Together these used 50 vCPU-minutes."]}}